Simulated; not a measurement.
{"formula": "Ag2ZnI4", "space_group": "Pmn2_1", "property": "relaxed structure and formation energy", "method": {"name": "r²SCAN+rVV10", "program": "our DFT code", "known_error": "On compounds with a large volume per atom in our tests, it missed measured formation enthalpies by 0.06 eV per atom and volumes by 1.7% on average. Its competing phases and elements may have used any of our builds. Put on one zero, their energies agreed within 0.13 meV per atom in nine of ten, but about one magnetic run in fifty ended in another state."}, "notes": ["A learned potential took the relaxation's first steps, and DFT finished it. No distortion of lower symmetry was looked for, except any that an order of spins or orbitals brings, so the crystal may be unstable against one.", "The values with spin–orbit coupling rest on a further run, with no atom moved. All the others leave it out. In our tests on six compounds, our DFT code and VASP differed by 0.01 eV per atom on average in the coupling's effect on the formation energy.", "The hull is built from a list of measured and predicted phases of these elements, in the same method. Most of those were relaxed by a learned potential and then loosely by DFT, which in a few left the potential's cell as it was.", "In our tests the cohesive energies of 22 transition metals missed by 0.4 eV per atom on average, and a compound carries its elements' errors in proportion.", "A label such as I1 counts that element's sites, in the structure's order.", "The formation energy is relative to fcc Ag, hcp Zn and solid I₂.", "r²SCAN+rVV10 puts Cu's and Ag's filled d levels too high, so such a compound's gap is typically 1 to 2 eV too narrow, and can close.", "With spin–orbit coupling a gap in r²SCAN+rVV10 is usually too narrow, so it needn't be nearer the real one than the gap without."], "caution": "Some of these results are doubtful; see the notes after them.", "structure": {"cell": {"a": 8.817, "b": 7.617, "c": 7.245}, "sites": [["Ag", "4b", 0.2451, 0.1829, 0], ["Zn", "2a", 0, 0.6758, 0.0072], ["I", "2a", 0, 0.3639, 0.1619], ["I", "2a", 0, 0.6407, 0.6486], ["I", "4b", 0.2525, 0.8264, 0.1117]], "relaxed_in": "r²SCAN+rVV10", "before_relaxation": {"source": "a calculated one from the Materials Project", "space_group": "Pmn2_1", "cell": {"a": 9.085, "b": 7.674, "c": 7.343}, "sites": [["Ag", "4b", 0.2465, 0.1756, 0], ["Zn", "2a", 0, 0.6715, 0.0035], ["I", "2a", 0, 0.3561, 0.1451], ["I", "2a", 0, 0.6564, 0.6465], ["I", "4b", 0.2446, 0.8207, 0.1139]]}}, "values": {"formation_energy_eV_per_atom": -0.435, "energy_above_hull_meV_per_atom": 7, "cohesive_energy_eV_per_atom": 2.41, "band_gap_eV": 2.52, "gap_is_direct": true, "least_direct_gap_eV": 2.52, "density_g_per_cm3": 5.38, "volume_Å3_per_atom": 34.76, "magnetic_order": "none", "formation_energy_with_spin_orbit_eV_per_atom": -0.419, "band_gap_with_spin_orbit_eV": 2.28, "least_direct_gap_with_spin_orbit_eV": 2.28, "dimensions_of_bonding": 3, "is_polar": true, "nearest_neighbours_Å": {"Zn–I": 2.61, "Ag–I": 2.81}, "neighbours": {"Ag": "4 I (1 at 2.81, 1 at 2.82 and 2 at 2.83 Å) [AgI₄ tetrahedron, angles 103 to 116°]", "Zn": "4 I (1 at 2.61, 2 at 2.62 and 1 at 2.63 Å) [ZnI₄ tetrahedron, angles 106 to 117°]", "I1": "1 Zn at 2.63 Å and 2 Ag at 2.82 Å", "I2": "1 Zn at 2.61 Å and 2 Ag at 2.83 Å", "I3": "1 Zn at 2.62 Å and 2 Ag at 2.81 and 2.83 Å"}, "lowest_mixture_of_other_formulas": [{"formula": "AgI", "space_group": "P6_3mc", "share_of_atoms": 0.571, "formation_energy_eV_per_atom": -0.269, "structure_is_from": "the Materials Project"}, {"formula": "ZnI2", "space_group": "I4_1/acd", "share_of_atoms": 0.429, "formation_energy_eV_per_atom": -0.673, "structure_is_from": "the Materials Project"}], "energy_above_that_mixture_meV_per_atom": 7}, "notes_on_the_results": {"notes": ["Through its 4 I, Ag shares corners with 4 Ag (Ag–I–Ag 100 to 108°) and 4 Zn. Through its 4 I, Zn shares corners with 8 Ag.", "Another structure of this formula, one built by analogy with a form of Ag₂HgI₄, in space group I-4, lies 4 meV per atom below the crystal, which counts as a tie, and has nearly the same volume.", "The relaxed crystal is itself among the listed phases, one from the Materials Project, and the Materials Project or the COD lists a sample in its space group.", "No moments survive from a start with parallel spins.", "The band gap is direct, at Γ."]}, "run_times": {"relaxation_and_ground_state": ["Our DFT code, r²SCAN+rVV10 single point, 2 runs (14 atoms): 22 s (3×3×3 k-mesh) and 34 s (24 k-points, spin-polarised) on 4 vCPUs (AMD EPYC).", "Our DFT code, r²SCAN+rVV10 single point (14 atoms, 96 k-points): 16 s on 16 vCPUs (AMD EPYC).", "Our DFT code, r²SCAN+rVV10 relaxation (14 atoms, 24 k-points, 6 steps): 25 s on 16 vCPUs (AMD EPYC).", "Our DFT code, r²SCAN+rVV10 single point with band energies (14 atoms, 24 k-points, bands at 57 k-points): 22 s on 16 vCPUs (AMD EPYC).", "Our DFT code, r²SCAN+rVV10 single point with band energies (14 atoms, 24 k-points, bands at 4 k-points): 28 s on 4 vCPUs (AMD EPYC).", "Our DFT code, r²SCAN+rVV10+SOC single point with band energies, 2 runs (14 atoms, 3×3×3 k-mesh): 26 s (with a search for the band edges over many further k-points) and 31 s (bands at 11 k-points) on 16 vCPUs (AMD EPYC).", "Together these used 38 vCPU-minutes."]}}